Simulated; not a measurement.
{"formula": "Cs2Rh2NpS6", "space_group": "C2/m", "property": "altermagnetism and spin splitting", "method": {"name": "r²SCAN+rVV10", "program": "dft", "known_error": "Its classing of a given order agreed with a second analysis for all 137 antiferromagnets in our tests, so it is as sure as the calculated order and structure."}, "notes": ["These values belong to the calculated collinear order, which may well not be the real one, and another order would have others.", "The values leave out spin–orbit coupling.", "The remaining notes are on the crystal's structure and ground state.", "A partly filled 5f shell has several states in r²SCAN, and a calculation can end in one that is up to 0.1 eV per atom above the lowest, with another gap and another ranking of the magnetic orders.", "The moments on neptunium are the spins alone, without the orbital moment, which opposes the spin and is usually as large or larger. The real moments on neptunium, and their order, may be quite different, or they may vanish.", "r²SCAN puts the filled 5f levels of neptunium too high and the empty ones too low, so the real gap may be much wider than r²SCAN's.", "With spin–orbit coupling a gap in r²SCAN+rVV10 is usually too narrow, so it needn't be nearer the real one than the gap without.", "r²SCAN+rVV10 can choose the wrong magnetic order, or give one to a crystal that really has none."], "values": {"is_altermagnet": false, "largest_spin_moment_within_a_sphere_μB": 2.88}, "structure": {"cell": {"a": 6.175, "b": 10.866, "c": 8.413, "beta": 102.5}, "sites": [["Cs", "4g", 0, 0.1626, 0], ["Rh", "4h", 0, 0.3341, 0.5], ["Np", "2c", 0, 0, 0.5], ["S", "4i", 0.3209, 0, 0.3278], ["S", "8j", 0.2325, 0.1831, 0.6679]], "relaxed_in": "r²SCAN+rVV10", "starting_structure": "a calculated one from the Alexandria database"}, "ground_state": {"method": "r²SCAN+rVV10", "program": "dft", "energy_above_hull_meV_per_atom": 11, "magnetic_order": "antiferromagnetic"}, "notes_on_the_results": {"notes": ["In the calculated order, spins are parallel out to 6.17 Å, and opposed in all of the Np–Np pairs at 6.25 Å and in none at 8.41 Å. The real crystal's pattern can be another.", "It isn't an altermagnet, since a translation takes one spin's atoms to the other's, which makes the two spins' bands the same at every k-point. None of the orders that were searched is one."]}}